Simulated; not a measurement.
{"formula": "BiMgInBr6", "space_group": "P-31c", "property": "effective masses", "method": {"name": "r²SCAN+rVV10 without spin–orbit coupling or phonons, as the bare bands' conductivity masses, averaged over each edge's carriers at 300 K", "program": "The DFT code and BoltzTraP2 26.3.1", "known_error": "Without spin–orbit coupling, masses in compounds of Tl, Pb, Bi, Po or At can be far off, and in our tests on two lead chalcogenides were about four times the measured ones or more."}, "notes": ["A carrier's mass is the harmonic mean over directions.", "The distance to the next band is the least at one k-point, among the states within 0.1 eV of the edge.", "Spin–orbit coupling on its heavy atoms can change the masses markedly.", "Coordinates of k are in the reciprocal axes of the conventional cell.", "The remaining notes are on the crystal's structure and ground state.", "Without spin–orbit coupling, the gap in r²SCAN+rVV10 of a compound of Pb, Bi or Po can be far wider than the real one, as it is in PbTe and Bi₂Te₃.", "With spin–orbit coupling a gap in r²SCAN+rVV10 is usually too narrow, so it needn't be nearer the real one than the gap without."], "values": {"electron_mass_mₑ": 0.87, "electron_masses_by_direction_mₑ": {"in the ab plane": 0.83, "along c": 0.98}, "electron_density_of_states_mass_mₑ": 2.7, "effective_density_of_conduction_states_at_300_K_per_cm3": 1.1e+20, "conduction_bottom_at": "Γ", "distance_to_the_next_conduction_band_eV": 0.0, "hole_mass_mₑ": 0.88, "hole_masses_by_direction_mₑ": {"in the ab plane": 1.2, "along c": 0.56}, "hole_density_of_states_mass_mₑ": 1.4, "effective_density_of_valence_states_at_300_K_per_cm3": 4.2e+19, "valence_top_at": "near k = (0.33, 0.33, 0.33)", "distance_to_the_next_valence_band_eV": 0.24}, "structure": {"cell": {"a": 7.153, "c": 13.812}, "sites": [["Bi", "2c", "1/3", "2/3", 0.25], ["Mg", "2d", "2/3", "1/3", 0.25], ["In", "2b", 0, 0, 0], ["Br", "12i", 0.0198, 0.3786, 0.6343]], "relaxed_in": "r²SCAN+rVV10", "starting_structure": "a calculated one from the Alexandria database"}, "ground_state": {"method": "r²SCAN+rVV10", "program": "dft", "energy_above_hull_meV_per_atom": 68, "magnetic_order": "none"}, "run_times": {"this_property": ["r²SCAN+rVV10 single point with band energies, 6 runs (18 atoms, 32 k-points): from 8 s (bands at 17 k-points) to 59 s (bands at 320 k-points) on 16 vCPUs (Intel Xeon), summing to 3.6 min.", "BoltzTraP2, band interpolation and Boltzmann transport (18 atoms, 8 bands, 384 irreducible k-points): 8 s on 4 vCPUs (AMD EPYC).", "Together these used 58 vCPU-minutes."]}}